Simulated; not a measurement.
{"series": "Reduction of W(V) with only water's ligands, at a net charge of q, to W(IV), with no proton", "what_changes": "the net charge q, by protons", "about": "These values are gathered from the members' own records, and the series may have further members that aren't given here. A pair of members is compared in the methods that have both. The methods disagree on it if two put it in opposite orders, each by more than any stated margin, and it's otherwise too close to tell if one is within that margin. Signs are counted likewise. A percentage is null where the mean size is within the margin. Agreement between methods doesn't show that they're right.", "quantities": [{"quantity": "standard potential against the hydrogen electrode, in V, with 12 outer waters", "methods_and_checks": ["Single points in def2-TZVPD and SMD water, with any CCSD(T) in a local approximation (DLPNO) and near its basis limit, on B3LYP-D4's structures and vibrations of the lowest forms that a learned potential proposed, at 25 °C. Any CCSD(T) has ωB97M-V's outer waters. All methods share their arrangements, which scatter by about 6 kJ/mol a solute, so small differences between members may be chance. Against 76 potentials that were measured, or follow from measured constants, ωB97M-V's values with 12 outer waters were 0.20 V off on average (34% of their mean size), with a mean error of +0.12. The other methods' average misses were: PBE0-D3(BJ) 0.19, r²SCAN-D4 0.31, CCSD(T) 0.08 (on 12). Between like-charged cases that differ only in the ion or the ligand, the 104 changes were off by 35% of their measured mean size, and 96% of the 83 of 0.2 V or more had the right sign. Within one oxidation state, the 46 changes were off by 14% of their measured mean size, and 100% of the 35 of 0.2 V or more had the right sign. The check of ωB97M-V, whose marks were 0.3 V, 50% and 85%, was passed."], "members": [{"member": "q = +2", "note": "[WO(OH)(H₂O)₄]²⁺ + e⁻ ⇌ [W(OH)₃(H₂O)₃]⁺.", "ωB97M-V": -0.72, "PBE0-D3(BJ)": -0.74, "r²SCAN-D4": -0.94}, {"member": "q = +1", "note": "[WO(OH)₂(H₂O)₃]⁺ + e⁻ ⇌ [W(OH)₄(H₂O)₂].", "ωB97M-V": -0.97, "PBE0-D3(BJ)": -0.96, "r²SCAN-D4": -1.15}, {"member": "q = 0", "note": "[WO(OH)₃(H₂O)₂] + e⁻ ⇌ [W(OH)₅(H₂O)]⁻.", "ωB97M-V": -1.29, "PBE0-D3(BJ)": -1.26, "r²SCAN-D4": -1.46}], "agreement": {"margin": 0.05, "all methods": {"on_each_member's_sign": {"agree": 3, "disagree": 0}, "on_each_pair's_order": {"agree": 3, "disagree": 0}}, "PBE0-D3(BJ) against ωB97M-V": {"on_each_member's_sign": {"agree": 3, "disagree": 0}, "on_each_pair's_order": {"agree": 3, "disagree": 0}, "mean_difference": 0.00667, "mean_absolute_difference_as_percent_of_the_mean_size": 2.0, "mean_absolute_difference_in_changes_between_members_as_percent_of_their_mean_size": 8.8}, "r²SCAN-D4 against ωB97M-V": {"on_each_member's_sign": {"agree": 3, "disagree": 0}, "on_each_pair's_order": {"agree": 3, "disagree": 0}, "mean_difference": -0.19, "mean_absolute_difference_as_percent_of_the_mean_size": 19.1, "mean_absolute_difference_in_changes_between_members_as_percent_of_their_mean_size": 8.8}}}, {"quantity": "standard potential against the hydrogen electrode, in V, with no outer waters", "methods_and_checks": ["Single points in def2-TZVPD and SMD water, with any CCSD(T) in a local approximation (DLPNO) and near its basis limit, on B3LYP-D4's structures and vibrations of the lowest forms that a learned potential proposed, at 25 °C. Each species' form was chosen by ωB97M-V, allowing for outer waters, and so needn't be its lowest without them, or in another method. Against 76 potentials that were measured, or follow from measured constants, ωB97M-V's values with no outer waters were 0.47 V off on average (83% of their mean size), with a mean error of +0.43. The other methods' average misses were: PBE0-D3(BJ) 0.36, r²SCAN-D4 0.27, LC-ωPBE-D3(BJ) 0.44, CCSD(T) 0.29 (on 12). Between like-charged cases that differ only in the ion or the ligand, the 104 changes were off by 29% of their measured mean size, and 99% of the 83 of 0.2 V or more had the right sign. Within one oxidation state, the 46 changes were off by 18% of their measured mean size, and 100% of the 35 of 0.2 V or more had the right sign. The check of ωB97M-V, whose marks were 0.3 V, 50% and 85%, was missed."], "members": [{"member": "q = +2", "note": "[WO(OH)(H₂O)₄]²⁺ + e⁻ ⇌ [W(OH)₃(H₂O)₃]⁺.", "ωB97M-V": -0.12, "PBE0-D3(BJ)": -0.3, "r²SCAN-D4": -0.45, "LC-ωPBE-D3(BJ)": -0.22}, {"member": "q = +1", "note": "[WO(OH)₂(H₂O)₃]⁺ + e⁻ ⇌ [W(OH)₄(H₂O)₂].", "ωB97M-V": -0.71, "PBE0-D3(BJ)": -0.92, "r²SCAN-D4": -1.08, "LC-ωPBE-D3(BJ)": -0.82}, {"member": "q = 0", "note": "[WO(OH)₃(H₂O)₂] + e⁻ ⇌ [W(OH)₅(H₂O)]⁻.", "ωB97M-V": -1.32, "PBE0-D3(BJ)": -1.56, "r²SCAN-D4": -1.71, "LC-ωPBE-D3(BJ)": -1.44}], "agreement": {"margin": 0.05, "all methods": {"on_each_member's_sign": {"agree": 3, "disagree": 0}, "on_each_pair's_order": {"agree": 3, "disagree": 0}}, "PBE0-D3(BJ) against ωB97M-V": {"on_each_member's_sign": {"agree": 3, "disagree": 0}, "on_each_pair's_order": {"agree": 3, "disagree": 0}, "mean_difference": -0.21, "mean_absolute_difference_as_percent_of_the_mean_size": 29.3, "mean_absolute_difference_in_changes_between_members_as_percent_of_their_mean_size": 5.0}, "r²SCAN-D4 against ωB97M-V": {"on_each_member's_sign": {"agree": 3, "disagree": 0}, "on_each_pair's_order": {"agree": 3, "disagree": 0}, "mean_difference": -0.363, "mean_absolute_difference_as_percent_of_the_mean_size": 50.7, "mean_absolute_difference_in_changes_between_members_as_percent_of_their_mean_size": 5.0}, "LC-ωPBE-D3(BJ) against ωB97M-V": {"on_each_member's_sign": {"agree": 3, "disagree": 0}, "on_each_pair's_order": {"agree": 3, "disagree": 0}, "mean_difference": -0.11, "mean_absolute_difference_as_percent_of_the_mean_size": 15.3, "mean_absolute_difference_in_changes_between_members_as_percent_of_their_mean_size": 1.7}}}]}